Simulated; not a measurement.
{"formula": "Bi3AsO7", "space_group": "C222_1", "property": "electric field gradients and quadrupole couplings", "method": {"name": "r²SCAN", "program": "dft", "known_error": "In our tests on 74 crystals, 83 quadrupole couplings of various elements lay typically 10% from the measured ones, and within 25% four times in five, though small ones can be far off."}, "notes": ["The gradients are for atoms at rest. Vzz is the tensor's principal value of largest size. A coupling is the size of eQVzz/h, for the isotope's tabulated quadrupole moment Q (Stone, IAEA, INDC(NDS)-0833, 2021, and for Bi arXiv:2503.19488). A site's number counts its element's sites in the structure's order. The gradients are calculated with harder PAW data than usual, which can change the gradients at elements other than Bi by about a tenth.", "Spin–orbit coupling is left out, which can move the gradients at and beside Bi. In our tests it moved some heavy elements' by next to nothing, and Bi's in Bi₂Se₃ by over half.", "The remaining notes are on the crystal's structure and ground state.", "With spin–orbit coupling a gap in r²SCAN is usually too narrow, so it needn't be nearer the real one than the gap without."], "structure": {"cell": {"a": 7.668, "b": 10.737, "c": 7.44}, "sites": [["Bi", "4a", 0.0446, 0, 0], ["Bi", "8c", 0.2356, 0.264, 0.76], ["As", "4a", 0.5025, 0, 0], ["O", "4b", 0, 0.1322, 0.25], ["O", "4b", 0, 0.5514, 0.25], ["O", "4b", 0, 0.8634, 0.25], ["O", "8c", 0.1596, 0.3779, 0.0361], ["O", "8c", 0.1859, 0.387, 0.4686]], "relaxed_in": "r²SCAN", "starting_structure": "a calculated one from the Alexandria database"}, "values": {"sites": {"Bi1": {"Vzz_1e21_V_per_m2": 18.2, "asymmetry": 0.5, "Vzz_axis": "along a", "isotope": "209Bi", "quadrupole_coupling_size_MHz": 186, "highest_NQR_line_MHz": 30.4}, "Bi2": {"Vzz_1e21_V_per_m2": -26.2, "asymmetry": 0.02, "Vzz_axis": "towards a neighbouring O", "isotope": "209Bi", "quadrupole_coupling_size_MHz": 268, "highest_NQR_line_MHz": 44.6}, "As": {"Vzz_1e21_V_per_m2": 8.68, "asymmetry": 0.21, "isotope": "75As", "quadrupole_coupling_size_MHz": 65.2, "highest_NQR_line_MHz": 32.9}, "O1": {"Vzz_1e21_V_per_m2": 1.34, "asymmetry": 0.79, "isotope": "17O", "quadrupole_coupling_size_MHz": 0.83, "highest_NQR_line_MHz": 0.227}, "O2": {"Vzz_1e21_V_per_m2": 13.3, "asymmetry": 0.57, "isotope": "17O", "quadrupole_coupling_size_MHz": 8.23, "highest_NQR_line_MHz": 2.34}, "O3": {"Vzz_1e21_V_per_m2": -1.35, "asymmetry": 0.64, "isotope": "17O", "quadrupole_coupling_size_MHz": 0.836, "highest_NQR_line_MHz": 0.235}, "O4": {"Vzz_1e21_V_per_m2": 12.6, "asymmetry": 0.35, "isotope": "17O", "quadrupole_coupling_size_MHz": 7.81, "highest_NQR_line_MHz": 2.29}, "O5": {"Vzz_1e21_V_per_m2": 9.43, "asymmetry": 0.43, "isotope": "17O", "quadrupole_coupling_size_MHz": 5.83, "highest_NQR_line_MHz": 1.69}}}, "ground_state": {"method": "r²SCAN", "program": "dft", "energy_above_hull_meV_per_atom": 121, "magnetic_order": "none"}, "notes_on_the_results": {"notes": ["By Löwdin's projections, Bi1's p orbital along the axis of Vzz holds 0.49 electrons, and the two across it 0.54 each on average; Bi2's p orbital along the axis of Vzz holds 0.55 electrons, and the two across it 0.51 each on average. These counts move charge from anions to cations, so they compare only between sites with like neighbours, and to about 0.03 electron. In our tests an imbalance of under 0.2 electron followed the gradient poorly.", "The remaining notes are on the crystal's structure and ground state.", "Another structure of this formula, one built by analogy with a form of Bi₃SbO₇, in space group P-1, lies 58 meV per atom below the crystal.", "Without spin–orbit coupling, a wide gap in r²SCAN of an oxide of Bi is typically within about 10% of the measured edge of absorption."]}, "run_times": {"this_property": ["r²SCAN single point with electric field gradients (22 atoms, 128 k-points, 800 eV cutoff): 89 s on 4 vCPUs (Intel Xeon).", "r²SCAN single point (22 atoms, 128 k-points): 48 s on 4 vCPUs (Intel Xeon).", "Together these used 9.1 vCPU-minutes."]}}